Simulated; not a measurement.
{"formula": "La3NiGaS7", "space_group": "P6_3", "property": "electronic permittivity and Born charges", "method": {"name": "HSE06 perturbation theory, with the ions held, on the structure from r²SCAN, in its magnetic order", "program": "dft", "known_error": "In our tests of HSE06 on 15 magnetic insulators, beside four in which it gave no value or didn't finish, the electronic permittivity was typically 6% from the measured one, and no crystal's mean error was much over 10%, except in two compounds of Eu, whose values were 20 and 51% too high."}, "notes": ["The indices and the reflectance, at normal incidence, hold well below the gap and above the vibrations, and the polarisability is by Clausius and Mossotti's relation. A single permittivity is a mean over directions, and the single index and the reflectance follow from the mean electronic permittivity. The principal indices are listed lowest first, and the birefringence is their spread.", "Tensors have x along a and y in the plane of a and b, and a Born tensor is that of the atom at its site's listed position, with a row for each direction of the field. An element's sites are numbered in the structure's order.", "The structure's stability wasn't tested in HSE06.", "The remaining notes are on the crystal's structure and ground state.", "r²SCAN can choose the wrong magnetic order, or give one to a crystal that really has none."], "caution": "The crystal's structure or ground state is in some doubt; see the notes after the results.", "values": {"electronic_permittivity": 6.29, "refractive_index": 2.51, "principal_refractive_indices": [2.498, 2.498, 2.529], "birefringence": 0.032, "reflectance_below_the_gap": 0.185, "electronic_polarisability_Å3_per_formula_unit": 41.6, "electronic_permittivity_tensor": [[6.24, 0, 0], [0, 6.24, 0], [0, 0, 6.4]], "born_charges_e": [{"site": "La", "mean": 4.23, "tensor": [[3.62, -0.2, 0.3], [-0.1, 5.31, 0.55], [0.25, 0.02, 3.78]]}, {"site": "Ni", "mean": 1.65, "tensor": [[1.27, -0.02, 0], [0.02, 1.27, 0], [0, 0, 2.41]]}, {"site": "Ga", "mean": 2.62, "tensor": [[2.42, 0.08, 0], [-0.08, 2.42, 0], [0, 0, 3.02]]}, {"site": "S1", "mean": -2.44, "tensor": [[-2.27, 0, 0], [0, -2.27, 0], [0, 0, -2.79]]}, {"site": "S2", "mean": -2.44, "tensor": [[-2.62, -0.04, 0.1], [-0.16, -2.05, -0.35], [0.01, -0.23, -2.66]]}, {"site": "S3", "mean": -2.4, "tensor": [[-2.73, 0.23, 0.24], [0.29, -2.47, -0.15], [0.33, -0.13, -2.0]]}]}, "structure": {"cell": {"a": 10.135, "c": 6.134}, "sites": [["La", "6c", 0.146, 0.3736, 0], ["Ni", "2a", 0, 0, 0.3056], ["Ga", "2b", "1/3", "2/3", 0.4215], ["S", "2b", "1/3", "2/3", 0.7862], ["S", "6c", 0.0889, 0.2229, 0.5646], ["S", "6c", 0.0966, 0.5763, 0.2766]], "relaxed_in": "r²SCAN", "starting_structure": "a guess, made by putting other elements into a known structure and scaling its cell"}, "ground_state": {"method": "r²SCAN", "program": "dft", "energy_above_hull_meV_per_atom": 0, "magnetic_order": "antiferromagnetic"}, "notes_on_the_results": {"notes": ["The remaining notes are on the crystal's structure and ground state.", "Without a U, the gap in r²SCAN of a compound with moments on an open d shell can be several times too narrow."]}, "run_times": {"this_property": ["HSE06 single point (24 atoms, 12 k-points, spin-polarised): 93 s on 16 vCPUs (Intel Xeon).", "HSE06 DFPT permittivity and Born charges with their ground state (24 atoms, 12 k-points, further k-points of its own for the field's response, spin-polarised): 21 min on 32 vCPUs (Intel Xeon).", "Together these used 12 vCPU-hours."]}}